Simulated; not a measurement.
{"formula": "FrAlBr4", "space_group": "Pnma", "property": "electric field gradients and quadrupole couplings", "method": {"name": "r²SCAN+rVV10", "program": "dft", "known_error": "In our tests on 74 crystals, 83 quadrupole couplings of various elements lay typically 10% from the measured ones, and within 25% four times in five, though small ones can be far off."}, "notes": ["The gradients are for atoms at rest. Vzz is the tensor's principal value of largest size. A coupling is the size of eQVzz/h, for the isotope's tabulated quadrupole moment Q (Stone, IAEA, INDC(NDS)-0833, 2021). A site's number counts its element's sites in the structure's order.", "We haven't compared a gradient at Fr with measurement, so the known error doesn't cover it.", "The values leave out spin–orbit coupling.", "The remaining notes are on the crystal's structure and ground state.", "Nearly all the compounds of Fr from which the hull is built are copies of like elements' compounds, so a missing competing phase is likelier than usual.", "The gap of a halide in r²SCAN+rVV10 is typically 25 to 35% too narrow, by our tests."], "structure": {"cell": {"a": 12.301, "b": 7.425, "c": 9.816}, "sites": [["Fr", "4c", 0.1801, 0.25, 0.1727], ["Al", "4c", 0.0744, 0.25, 0.694], ["Br", "4c", 0.2271, 0.25, 0.5577], ["Br", "4c", 0.415, 0.25, 0.9283], ["Br", "8d", 0.0832, 0.0009, 0.8346]], "relaxed_in": "r²SCAN+rVV10", "starting_structure": "a guess, made by putting other elements into another crystal's structure, with its cell estimated from like compounds, by learned potentials and a fit to DFT's volumes"}, "values": {"sites": {"Fr": {"Vzz_1e21_V_per_m2": -7.33, "asymmetry": 0.26}, "Al": {"Vzz_1e21_V_per_m2": -0.35, "asymmetry": 0.59, "isotope": "27Al", "quadrupole_coupling_size_MHz": 1.25, "highest_NQR_line_MHz": 0.353}, "Br1": {"Vzz_1e21_V_per_m2": 26.1, "asymmetry": 0.01, "Vzz_axis": "towards a neighbouring Al", "isotope": "79Br", "quadrupole_coupling_size_MHz": 194, "highest_NQR_line_MHz": 97.2}, "Br2": {"Vzz_1e21_V_per_m2": 28.3, "asymmetry": 0.0, "Vzz_axis": "towards a neighbouring Al", "isotope": "79Br", "quadrupole_coupling_size_MHz": 212, "highest_NQR_line_MHz": 106}, "Br3": {"Vzz_1e21_V_per_m2": 25.3, "asymmetry": 0.05, "Vzz_axis": "towards a neighbouring Al", "isotope": "79Br", "quadrupole_coupling_size_MHz": 189, "highest_NQR_line_MHz": 94.3}}}, "ground_state": {"method": "r²SCAN+rVV10", "program": "dft", "energy_above_hull_meV_per_atom": 0, "magnetic_order": "none"}, "notes_on_the_results": {"notes": ["By Löwdin's projections, Br1's p orbital along the axis of Vzz holds 1.64 electrons, and the two across it 1.91 each on average; Br2's p orbital along the axis of Vzz holds 1.64 electrons, and the two across it 1.91 each on average; Br3's p orbital along the axis of Vzz holds 1.65 electrons, and the two across it 1.91 each on average. These counts move charge from anions to cations, so they compare only between sites with like neighbours, and to about 0.03 electron. In our tests such counts followed large changes of a gradient, but not always those of about 10%."]}, "run_times": {"this_property": ["r²SCAN+rVV10 single point with electric field gradients (24 atoms, 54 k-points): 28 s on 16 vCPUs (Intel Xeon).", "r²SCAN+rVV10 single point (24 atoms, 54 k-points): 48 s on 16 vCPUs (Intel Xeon).", "Together these used 20 vCPU-minutes."]}}